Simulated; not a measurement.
{"material": "amorphous Al₀.₉B₀.₁O₀.₆N₀.₆ on GaN", "family": "amorphous insulators on GaN and silicon carbide", "design": {"channel": "GaN", "host": "Al", "guest": "B", "share": 0.1, "nitrogen": 0.5}, "what": "one cell of amorphous Al₀.₉B₀.₁O₀.₆N₀.₆", "formula": "Al54B6N36O36", "method": "Quenched from the melt with the learned potential PET-MAD, which also gave the vibrations, and relaxed with its cell in r²SCAN (our DFT code). The gap with vibrations is from one snapshot, so its difference from the gap at rest is noisy. A gap is at Γ. It passes over one filled level for every 20 anions, and up to as many empty ones that are spread over fewer than ten atoms. The optical permittivity is from r²SCAN in VASP.", "check_against_measurements": {"summary": "Barriers for holes were compared with 18 photoemission values from three groups, mostly of simple oxides on GaN. A change of insulator within one group's values was 0.63 eV off, against 1.03 eV for predicting no change, but among the metal oxides alone it was hardly better than predicting no change. Barriers for electrons failed the same check (1.6 eV off, no better than no change), and oxynitrides, the interface's own dipole and the other properties are unchecked.", "properties": {"barrier for holes": {"bar": "missed, with an error in a change of 0.63 eV, where 0.5 was allowed and predicting no change gives 1.03", "least_change_taken_as_resolved": "0.65 eV"}}, "failed": {"barrier for electrons": "an error in a change of 1.63 eV, against a bar of 0.50 and 1.60 for predicting no change"}}, "known_limit": "Against 12 measured cases on GaN and SiC, ten of this method's conduction edges were within about 0.8 eV, as often high as low. MgO's was about 3 eV too low, and that of an oxide of Al and Ti 1.5 eV too high. So a change in the barrier for electrons between insulators was no better than predicting none.", "caveats": ["By our own rule, a cell is partly crystallised if its cations' strongest Bragg peak is over half a perfect crystal's. Glassy ones have 0.15 to 0.4 of it, and some lie between.", "The hybrid's gaps of these glasses can miss those of real films by about 2 eV either way. Silica's is 9.9 eV against a measured 8.9 (Afanas'ev and Stesmans, 2000), and MgO's barriers on GaN are 2.3 eV for holes and 0.1 for electrons, against a measured 1.2 and 2.8 (Supardan and colleagues, 2019)."], "quench_ps": 13.8, "partly_crystallised": false, "gap_ev": {"r2scan": 3.207, "hse06": 4.066, "dielectric_dependent_pbe0": 5.166, "dielectric_dependent_pbe0_with_vibrations": 5.008}, "cations": {"Al": {"anions_around": 4.13, "median_bond_angstrom": 1.852}, "B": {"anions_around": 2.667, "median_bond_angstrom": 1.375}}, "largest_force_left_ev_angstrom": 0.046, "structure_from_learned_potential": {"lattice_angstrom": [[11.524, 0.0, 0.0], [0.0, 11.524, 0.0], [0.0, 0.0, 11.524]], "sites_fractional": [["O", 0.4644, 0.0228, 0.4359], ["Al", 0.9501, 0.7692, 0.2296], ["Al", 0.3574, 0.1769, 0.1902], ["B", 0.9503, 0.9918, 0.1346], ["N", 0.3802, 0.2513, 0.3483], ["N", 0.297, 0.4195, 0.9416], ["N", 0.6275, 0.7267, 0.0653], ["O", 0.2487, 0.6199, 0.0757], ["Al", 0.9368, 0.563, 0.8448], ["N", 0.7409, 0.2844, 0.2241], ["Al", 0.3236, 0.837, 0.5985], ["O", 0.845, 0.6935, 0.3101], ["N", 0.0886, 0.6162, 0.882], ["Al", 0.3471, 0.1805, 0.6806], ["N", 0.2024, 0.0702, 0.4122], ["N", 0.9554, 0.2291, 0.7328], ["B", 0.967, 0.4979, 0.6306], ["Al", 0.1996, 0.7869, 0.3201], ["Al", 0.8077, 0.1819, 0.1269], ["O", 0.8965, 0.4164, 0.8808], ["O", 0.6415, 0.5258, 0.2715], ["O", 0.0519, 0.83, 0.3298], ["Al", 0.1556, 0.4836, 0.3682], ["O", 0.3619, 0.022, 0.224], ["O", 0.079, 0.4744, 0.6514], ["Al", 0.97, 0.855, 0.4552], ["N", 0.4879, 0.2036, 0.5983], ["N", 0.8436, 0.4922, 0.1048], ["Al", 0.7421, 0.5963, 0.0084], ["Al", 0.4433, 0.5606, 0.6092], ["Al", 0.7586, 0.9434, 0.5689], ["Al", 0.6034, 0.3205, 0.6209], ["O", 0.3283, 0.4965, 0.6948], ["B", 0.6818, 0.1376, 0.9398], ["Al", 0.5103, 0.2106, 0.435], ["N", 0.8728, 0.677, 0.9459], ["Al", 0.8056, 0.9535, 0.2638], ["Al", 0.9937, 0.9761, 0.6936], ["N", 0.2142, 0.2601, 0.6808], ["Al", 0.642, 0.8971, 0.0645], ["O", 0.0822, 0.8323, 0.9435], ["N", 0.6248, 0.3387, 0.4572], ["Al", 0.0177, 0.7074, 0.0027], ["Al", 0.567, 0.6146, 0.1635], ["Al", 0.1024, 0.1968, 0.7783], ["O", 0.7355, 0.5955, 0.4654], ["O", 0.3403, 0.7811, 0.9876], ["Al", 0.6211, 0.4962, 0.4197], ["N", 0.2447, 0.8062, 0.7432], ["Al", 0.7291, 0.2446, 0.3743], ["O", 0.0272, 0.6688, 0.1487], ["O", 0.5901, 0.0871, 0.8734], ["O", 0.7423, 0.782, 0.6014], ["Al", 0.2122, 0.4077, 0.6306], ["N", 0.7065, 0.873, 0.9014], ["Al", 0.9644, 0.3542, 0.4223], ["Al", 0.1267, 0.9819, 0.952], ["Al", 0.2169, 0.373, 0.1376], ["Al", 0.2994, 0.6039, 0.2231], ["Al", 0.3507, 0.9235, 0.0866], ["O", 0.8654, 0.2371, 0.4582], ["Al", 0.588, 0.7256, 0.9052], ["O", 0.1486, 0.2221, 0.9353], ["O", 0.6448, 0.1126, 0.3936], ["N", 0.8155, 0.9044, 0.4193], ["O", 0.7364, 0.237, 0.9093], ["N", 0.3504, 0.0007, 0.6542], ["O", 0.947, 0.7106, 0.5093], ["N", 0.3127, 0.8304, 0.4278], ["Al", 0.5823, 0.802, 0.5853], ["Al", 0.8767, 0.7138, 0.6473], ["O", 0.1057, 0.3115, 0.4056], ["N", 0.5578, 0.4638, 0.6998], ["B", 0.129, 0.0181, 0.4831], ["O", 0.8842, 0.0762, 0.2131], ["Al", 0.1022, 0.7605, 0.8025], ["O", 0.4416, 0.6581, 0.248], ["O", 0.6586, 0.9403, 0.2221], ["N", 0.2897, 0.9946, 0.9472], ["N", 0.0436, 0.033, 0.0724], ["N", 0.0824, 0.4408, 0.0768], ["N", 0.89, 0.8825, 0.1462], ["N", 0.9489, 0.8241, 0.7451], ["N", 0.6732, 0.5978, 0.8505], ["O", 0.7161, 0.0852, 0.0414], ["Al", 0.0827, 0.184, 0.0747], ["N", 0.4062, 0.2068, 0.0488], ["Al", 0.3908, 0.4891, 0.8359], ["N", 0.4465, 0.7235, 0.6007], ["Al", 0.8625, 0.1955, 0.6128], ["Al", 0.4896, 0.0424, 0.5922], ["B", 0.6243, 0.5287, 0.7738], ["O", 0.3824, 0.1773, 0.8286], ["N", 0.9927, 0.4928, 0.3338], ["O", 0.8545, 0.0385, 0.6364], ["Al", 0.3714, 0.4159, 0.3842], ["O", 0.2534, 0.4474, 0.4855], ["N", 0.1945, 0.2233, 0.1864], ["O", 0.7405, 0.2756, 0.6752], ["O", 0.5017, 0.8351, 0.8245], ["N", 0.8943, 0.5709, 0.698], ["Al", 0.9366, 0.3885, 0.0241], ["Al", 0.2603, 0.9724, 0.7834], ["Al", 0.7373, 0.7483, 0.4136], ["O", 0.9361, 0.2434, 0.0631], ["Al", 0.9819, 0.5243, 0.1801], ["O", 0.9148, 0.4557, 0.5282], ["Al", 0.8908, 0.5832, 0.4245], ["Al", 0.3053, 0.2597, 0.9355], ["Al", 0.7113, 0.4285, 0.1699], ["N", 0.6123, 0.955, 0.6389], ["N", 0.0557, 0.9543, 0.5449], ["N", 0.5859, 0.8063, 0.4174], ["Al", 0.8455, 0.8132, 0.874], ["Al", 0.1775, 0.52, 0.9692], ["B", 0.2756, 0.7384, 0.0757], ["N", 0.1073, 0.0295, 0.7923], ["Al", 0.2084, 0.2173, 0.3495], ["N", 0.2794, 0.4523, 0.2557], ["Al", 0.6088, 0.9475, 0.8042], ["Al", 0.3301, 0.9823, 0.371], ["Al", 0.4398, 0.0854, 0.9528], ["N", 0.4675, 0.5379, 0.4504], ["Al", 0.5891, 0.9635, 0.3577], ["Al", 0.3674, 0.7599, 0.8375], ["O", 0.6184, 0.5002, 0.0652], ["O", 0.1983, 0.6363, 0.3373], ["Al", 0.8329, 0.2945, 0.8058], ["Al", 0.4463, 0.7106, 0.4122], ["O", 0.4401, 0.6285, 0.8617], ["O", 0.4987, 0.9579, 0.0422], ["N", 0.2605, 0.8104, 0.1729]]}, "structure_after_r2scan": {"lattice_angstrom": [[11.348, -0.114, -0.078], [-0.114, 11.638, -0.034], [-0.078, -0.034, 11.544]], "sites_fractional": [["O", 0.4626, 0.0259, 0.4382], ["Al", 0.9453, 0.7707, 0.2251], ["Al", 0.3586, 0.1768, 0.1895], ["B", 0.9475, 0.9939, 0.1339], ["N", 0.3781, 0.2508, 0.3481], ["N", 0.3035, 0.4194, 0.9348], ["N", 0.6297, 0.7243, 0.0654], ["O", 0.2566, 0.6162, 0.0765], ["Al", 0.938, 0.5625, 0.8424], ["N", 0.7471, 0.2893, 0.2305], ["Al", 0.3197, 0.8396, 0.5969], ["O", 0.8412, 0.6952, 0.3078], ["N", 0.0943, 0.616, 0.8812], ["Al", 0.3465, 0.1778, 0.6823], ["N", 0.1988, 0.0721, 0.4101], ["N", 0.9559, 0.2291, 0.7381], ["B", 0.9624, 0.4968, 0.6263], ["Al", 0.2, 0.7836, 0.3169], ["Al", 0.8105, 0.1852, 0.1341], ["O", 0.8961, 0.4181, 0.8795], ["O", 0.6397, 0.5212, 0.2714], ["O", 0.052, 0.8276, 0.3272], ["Al", 0.1559, 0.4832, 0.3681], ["O", 0.3606, 0.0222, 0.2238], ["O", 0.0744, 0.4672, 0.6471], ["Al", 0.9735, 0.8533, 0.4537], ["N", 0.488, 0.2021, 0.6003], ["N", 0.8431, 0.4919, 0.1028], ["Al", 0.7432, 0.5949, 0.008], ["Al", 0.4368, 0.5632, 0.6058], ["Al", 0.7603, 0.9428, 0.569], ["Al", 0.6015, 0.3213, 0.6224], ["O", 0.3222, 0.5011, 0.6916], ["B", 0.6819, 0.1401, 0.9431], ["Al", 0.5066, 0.2074, 0.4374], ["N", 0.8764, 0.6744, 0.9452], ["Al", 0.8064, 0.9577, 0.2682], ["Al", 0.9954, 0.9732, 0.6936], ["N", 0.2145, 0.2582, 0.6793], ["Al", 0.6455, 0.8931, 0.0668], ["O", 0.0776, 0.8321, 0.942], ["N", 0.621, 0.3403, 0.4594], ["Al", 0.0248, 0.703, 0.0014], ["Al", 0.5691, 0.6129, 0.1635], ["Al", 0.1047, 0.196, 0.7807], ["O", 0.7332, 0.5997, 0.4644], ["O", 0.3406, 0.7795, 0.9855], ["Al", 0.62, 0.4965, 0.4199], ["N", 0.2438, 0.8075, 0.7422], ["Al", 0.7268, 0.2477, 0.3784], ["O", 0.0269, 0.6717, 0.1487], ["O", 0.5907, 0.0839, 0.8757], ["O", 0.741, 0.783, 0.6006], ["Al", 0.2093, 0.4042, 0.6295], ["N", 0.7126, 0.8747, 0.9062], ["Al", 0.9588, 0.3572, 0.4174], ["Al", 0.1252, 0.9802, 0.9514], ["Al", 0.2115, 0.372, 0.1419], ["Al", 0.3029, 0.6006, 0.2246], ["Al", 0.3513, 0.9217, 0.087], ["O", 0.8646, 0.2378, 0.4626], ["Al", 0.5861, 0.7222, 0.9054], ["O", 0.1522, 0.2231, 0.9362], ["O", 0.6445, 0.1149, 0.3943], ["N", 0.8184, 0.9045, 0.4207], ["O", 0.734, 0.2398, 0.9096], ["N", 0.3489, 0.001, 0.6548], ["O", 0.9468, 0.7117, 0.5083], ["N", 0.3103, 0.8337, 0.427], ["Al", 0.5801, 0.8042, 0.5861], ["Al", 0.8747, 0.7127, 0.6453], ["O", 0.0998, 0.3122, 0.3954], ["N", 0.5487, 0.4607, 0.7075], ["B", 0.1295, 0.0186, 0.4844], ["O", 0.8877, 0.0788, 0.2162], ["Al", 0.1008, 0.76, 0.801], ["O", 0.4459, 0.6581, 0.2501], ["O", 0.6571, 0.9429, 0.2251], ["N", 0.2899, 0.992, 0.9499], ["N", 0.0393, 0.0335, 0.0675], ["N", 0.0838, 0.4444, 0.0754], ["N", 0.8848, 0.8864, 0.1483], ["N", 0.9481, 0.8225, 0.7436], ["N", 0.6747, 0.5993, 0.8496], ["O", 0.7173, 0.0921, 0.0453], ["Al", 0.082, 0.1827, 0.0705], ["N", 0.4138, 0.2064, 0.0507], ["Al", 0.397, 0.4873, 0.8275], ["N", 0.4418, 0.7242, 0.5955], ["Al", 0.8638, 0.196, 0.6155], ["Al", 0.4907, 0.043, 0.5957], ["B", 0.622, 0.5281, 0.7765], ["O", 0.3804, 0.173, 0.8311], ["N", 0.9921, 0.4964, 0.3322], ["O", 0.859, 0.0393, 0.6348], ["Al", 0.3726, 0.4132, 0.3853], ["O", 0.2528, 0.4424, 0.4852], ["N", 0.1941, 0.2222, 0.1838], ["O", 0.7406, 0.2769, 0.6755], ["O", 0.5042, 0.8325, 0.8228], ["N", 0.8959, 0.5719, 0.6949], ["Al", 0.9355, 0.3893, 0.0232], ["Al", 0.2617, 0.9723, 0.7857], ["Al", 0.7358, 0.751, 0.4128], ["O", 0.9369, 0.2461, 0.0642], ["Al", 0.9832, 0.5271, 0.1786], ["O", 0.9077, 0.4582, 0.5222], ["Al", 0.8892, 0.5862, 0.4212], ["Al", 0.3126, 0.2619, 0.9383], ["Al", 0.7095, 0.4275, 0.1694], ["N", 0.6141, 0.9555, 0.6411], ["N", 0.0616, 0.9498, 0.5477], ["N", 0.5844, 0.8114, 0.4189], ["Al", 0.8504, 0.8117, 0.8775], ["Al", 0.1846, 0.5178, 0.9663], ["B", 0.2807, 0.7351, 0.0754], ["N", 0.1079, 0.03, 0.794], ["Al", 0.2048, 0.2171, 0.3472], ["N", 0.2797, 0.4512, 0.2575], ["Al", 0.6129, 0.9458, 0.8075], ["Al", 0.3263, 0.9841, 0.3702], ["Al", 0.4409, 0.0834, 0.9562], ["N", 0.4668, 0.5391, 0.4504], ["Al", 0.5858, 0.966, 0.3586], ["Al", 0.3663, 0.7585, 0.8365], ["O", 0.6165, 0.4998, 0.0645], ["O", 0.2024, 0.6349, 0.3378], ["Al", 0.8327, 0.2938, 0.8071], ["Al", 0.4452, 0.7122, 0.4132], ["O", 0.4406, 0.6294, 0.8584], ["O", 0.5012, 0.955, 0.0441], ["N", 0.263, 0.8067, 0.1713]]}, "run_times": ["r²SCAN and HSE06 on the channel's crystal in our DFT code (4 atoms): 11 s on 16 vCPUs (Intel Xeon).", "melt, quench and vibrations of the glass with PET-MAD, 6 runs (132 atoms): 3,416 to 4,299 s each on 4 vCPUs (AMD EPYC).", "r²SCAN relaxation of the glass in our DFT code, 6 runs (132 atoms): 157 to 301 s each on 16 vCPUs (AMD EPYC, Intel Xeon).", "levels of the glass in our DFT code, once with HSE06 and twice with dielectric-dependent PBE0, 6 runs (132 atoms): 135 to 300 s each on 16 vCPUs (AMD EPYC, Intel Xeon).", "melt and quench of the insulator on the channel with PET-MAD, 10 runs (316 atoms): 812 to 3,487 s each on 16 vCPUs (AMD EPYC, Intel Xeon).", "r²SCAN relaxation of the stack in our DFT code, 10 runs (406 atoms): 387 to 1,440 s each on 16 vCPUs (AMD EPYC, Intel Xeon)."]}